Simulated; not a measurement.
{"formula": "MgZn2Ga7", "space_group": "Cmmm", "property": "orbital make-up of the electronic states", "method": {"name": "r²SCAN, with Löwdin's projections of the states", "program": "our DFT code", "known_error": "In our tests on 61 crystals, our DFT code and VASP agreed within 0.05 eV on a centre and 1 point on a share nine times in ten, but another choice of orbitals often changes a share by 10 to 60% of itself, and typically moves a centre by 0.1 eV, or by 0.3 for an early metal's d and 0.7 for a metal's p."}, "notes": ["Our DFT code projects the states on free atoms' orbitals, made orthogonal by Löwdin's method, and our own script averages over energy, so counts and shares are approximate.", "A shell's centre is the mean energy of the middle 80% of its filled states, over all its element's atoms, and its marks are the means around their 10% and 90% points. Its count includes its share of the bonds, so a formally empty shell has one too.", "In our tests against measurement (in arXiv:1505.05245 and arXiv:2007.11150), r²SCAN put the d states of Zn and Cd 1.6 to 3.2 eV too high.", "Energies are from the Fermi level, and states are counted down to −17 eV. A shell may have gaps between its marks, so its centre is a mean and needn't be a level. Weight in a distant band can pull a mark far out, and the centre too.", "Densities of states are of both spins, and are converged to about 5%, except beside narrow peaks and in dips. Those at the Fermi level are averaged over about 0.1 eV, so beside a steep edge they take in its tail.", "The rest of the states lies in shells that aren't named, such as most elements' outer s, or in no orbital, as between the atoms. Most metals' empty p shells aren't projected on, so their neighbours' counts and shares take in part of that weight."], "structure": {"cell": {"a": 8.445, "b": 15.035, "c": 2.963}, "sites": [["Mg", "2a", 0, 0, 0], ["Zn", "4j", 0, 0.3249, 0.5], ["Ga", "2c", 0.5, 0, 0.5], ["Ga", "4i", 0, 0.1861, 0], ["Ga", "8q", 0.2302, 0.0988, 0.5]], "relaxed_in": "r²SCAN", "starting_structure": "a calculated one from the Alexandria database"}, "values": {"filled_shells": {"Zn 3d": {"electrons_per_atom": 9.9, "centre_eV": -7.69, "lower_mark_eV": -8.0, "upper_mark_eV": -7.3}, "Ga 4s": {"electrons_per_atom": 1.3, "centre_eV": -5.97, "lower_mark_eV": -9.9, "upper_mark_eV": -1.5}, "Ga 4p": {"electrons_per_atom": 2.2, "centre_eV": -3.69, "lower_mark_eV": -8.5, "upper_mark_eV": -0.7}}, "states_at_the_fermi_level_per_eV_per_atom": 0.32, "mean_states_per_eV_per_atom_in_ranges_from_the_fermi_level": {"−1.5 to 0 eV": 0.34, "−0.3 to 0 eV": 0.3, "0 to 0.3 eV": 0.3, "0 to 1.5 eV": 0.33}, "shares_at_the_fermi_level_percent": {"Ga 4p": 68, "Ga 4s": 20, "Zn 3d": 1, "the rest": 11}, "states_at_the_fermi_level_per_eV_per_atom_of_its_element": {"Zn 3d": 0.013, "Ga 4s": 0.091, "Ga 4p": 0.31}}, "ground_state": {"method": "r²SCAN", "program": "our DFT code", "energy_above_hull_meV_per_atom": 128, "magnetic_order": "none"}, "notes_on_the_results": {"notes": ["Within 1.5 eV of the Fermi level the density of states, per eV and atom and averaged over about 0.1 eV, is highest (0.38) at −0.60 eV. Within 1.5 eV of the Fermi level it is lowest (0.30) at −0.25 eV."]}, "run_times": {"this_property": ["Our DFT code, r²SCAN single point with density of states (10 atoms, 300 k-points, 1,782-point k-mesh for the density of states): 21 s on 16 vCPUs (AMD EPYC)."]}}